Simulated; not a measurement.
{"formula": "LiCaGaN2", "space_group": "P2_1/c", "property": "surface energy and band edges", "of": {"face": "(1 0 2)", "termination": "LiGa, with N at 0.56 Å beneath it as cut"}, "method": {"name": "r²SCAN on a slab, with HSE06 for the band edges that are marked so", "program": "dft", "known_error": "In our tests on ten faces, ionisation energies were on average 0.4 eV off in HSE06 and 0.8 in r²SCAN, and up to 1.1 and 1.7 too low (MgO), and seven faces' affinities 0.3 and 0.4 eV off on average, and up to 0.9 and 1.2; the surface energy is untested."}, "notes": ["The band edges are the crystal's own, and leave out the face's states in the gap.", "The cut breaks 8.9 Ca–N (2.43 to 2.58 Å), 4.5 Ga–N (2.01 Å) and 4.5 Li–N (2.06 Å) bonds per nm², for the two new faces together.", "The slab is bare and stoichiometric. A learned potential (PET-OMat) chose its cut and starting positions, from which r²SCAN relaxed it, with its middle held. A reconstruction may have been missed.", "The remaining notes are on the crystal's structure and ground state.", "The gap in r²SCAN is typically 20 to 30% too narrow, by our tests."], "caution": "Some of these results are doubtful; see the notes after them.", "values": {"surface_energy_J_per_m2": 0.93, "ionisation_energy_eV": 3.42, "electron_affinity_eV": 0.62, "ionisation_energy_hse06_eV": 3.77, "electron_affinity_hse06_eV": 0.27, "gap_at_face_eV": 2.02, "empty_surface_states_below_conduction_bottom_eV": 0.78, "tensile_surface_stress_averaged_over_directions_N_per_m": 1.5, "outer_atoms_move_out_from_slab_middle_A": {"Ga": -0.33, "Li": 0.03}}, "structure": {"cell": {"a": 5.77, "b": 6.909, "c": 5.876, "beta": 90.04}, "sites": [["Li", "4e", 0.1317, 0.105, 0.0895], ["Ca", "4e", 0.4778, 0.1269, 0.7573], ["Ga", "4e", 0.1237, 0.6402, 0.0786], ["N", "4e", 0.2209, 0.1111, 0.4299], ["N", "4e", 0.2392, 0.638, 0.402]], "relaxed_in": "r²SCAN", "starting_structure": "a calculated one from the Materials Project", "slab": {"atoms": 120, "thickness_A": 15.7, "surface_cell": {"a": 6.91, "b": 12.95, "gamma": 90.0}}}, "ground_state": {"method": "r²SCAN", "program": "dft", "energy_above_hull_meV_per_atom": 0, "magnetic_order": "none"}, "notes_on_the_results": {"notes": ["The lowest of the face's empty states lies only 1.40 eV under the vacuum level, and so may reach well outside the face."]}, "run_times": {"this_property": ["The learned potential PET-OMat, first guess at the structure, which DFT may not use (20 atoms): 10 s on 4 vCPUs (AMD EPYC).", "The learned potential PET-OMat, screening and relaxations of candidate slabs, 3 runs (at most 128 atoms): from 76 s (1 face) to 10 min (17 faces) on 16 vCPUs (AMD EPYC), summing to 13 min.", "r²SCAN relaxation in a fixed cell, 8 runs (cell with vacuum): from 15 s (40 atoms, 9 k-points, 5 steps) to 54 s (120 atoms, 6 k-points, 4 steps) on 16 vCPUs (AMD EPYC), summing to 3.8 min.", "r²SCAN single point, 9 runs (cell with vacuum): from 10 s (40 atoms, 12 k-points) to 42 s (120 atoms, 6 k-points) on 16 vCPUs (AMD EPYC), summing to 3.2 min.", "r²SCAN single point, 6 runs: from 12 s (20 atoms, 60 k-points) to 29 s (40 atoms, 9 k-points, cell with vacuum) on 4 vCPUs (AMD EPYC), summing to 1.9 min.", "r²SCAN single point with band energies, 4 runs (cell with vacuum): from 41 s (60 atoms, 12 k-points, bands at 22 k-points) to 96 s (120 atoms, 6 k-points, bands at 14 k-points) on 16 vCPUs (AMD EPYC), summing to 4.5 min.", "r²SCAN single point with band energies, 2 runs (20 atoms, bands at 1 k-point): 12 s (36 k-points) and 15 s (48 k-points) on 4 vCPUs (AMD EPYC).", "HSE06 single point, 5 runs: from 19 s (20 atoms, 48 k-points) to 60 s (80 atoms, 2 k-points, cell with vacuum) on 16 vCPUs (AMD EPYC), summing to 3.5 min.", "Together these used 7.6 vCPU-hours.", "These runs were for 4 cuts of its faces together."]}}